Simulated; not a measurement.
{"formula": "Y5AgTe4", "space_group": "I4/m", "property": "orbital make-up of the electronic states", "method": {"name": "r²SCAN+rVV10, with Löwdin's projections of the states", "program": "our DFT code", "known_error": "In our tests on 61 crystals, our DFT code and VASP agreed within 0.05 eV on a centre and 1 point on a share nine times in ten, but another choice of orbitals often changes a share by 10 to 60% of itself, and typically moves a centre by 0.1 eV, or by 0.3 for an early metal's d and 0.7 for a metal's p."}, "notes": ["Our DFT code projects the states on free atoms' orbitals, made orthogonal by Löwdin's method, and our own script averages over energy, so counts and shares are approximate.", "A shell's centre is the mean energy of the middle 80% of its filled states, over all its element's atoms, and its marks are the means around their 10% and 90% points. Its count includes its share of the bonds, so a formally empty shell has one too.", "Energies are from the Fermi level, and states are counted down to −12 eV, or −17 for Y 4d, Te 5s and Te 5p. A shell may have gaps between its marks, so its centre is a mean and needn't be a level. Weight in a distant band can pull a mark far out, and the centre too.", "Densities of states are of both spins, and are converged to about 5%, except beside narrow peaks and in dips. Those at the Fermi level are averaged over about 0.1 eV, so beside a steep edge they take in its tail.", "The rest of the states lies in shells that aren't named, such as most elements' outer s, or in no orbital, as between the atoms. Most metals' empty p shells aren't projected on, so their neighbours' counts and shares take in part of that weight.", "The d shell of Y is wide enough to take in part of the neighbours' states, so its weight in the filled states and at the Fermi level can be too high.", "These states are calculated without spin–orbit coupling, which would split Te 5p."], "structure": {"cell": {"a": 9.637, "c": 6.136}, "sites": [["Ag", "2a", 0, 0, 0], ["Y", "2b", 0, 0, 0.5], ["Y", "8h", 0.0985, 0.2833, 0], ["Te", "8h", 0.1945, 0.5923, 0]], "relaxed_in": "r²SCAN+rVV10", "starting_structure": "a calculated one from the Alexandria database"}, "values": {"filled_shells": {"Ag 4d": {"electrons_per_atom": 9.7, "centre_eV": -5.27, "lower_mark_eV": -5.5, "upper_mark_eV": -4.9}, "Y 4d": {"electrons_per_atom": 2.2, "centre_eV": -2.68, "lower_mark_eV": null, "upper_mark_eV": -0.3}, "Te 5s": {"electrons_per_atom": 1.6, "centre_eV": -12.6, "lower_mark_eV": -13.0, "upper_mark_eV": -12.2}, "Te 5p": {"electrons_per_atom": 4.5, "centre_eV": -4.27, "lower_mark_eV": -5.5, "upper_mark_eV": -3.2}}, "states_at_the_fermi_level_per_eV_per_atom": 0.33, "mean_states_per_eV_per_atom_in_ranges_from_the_fermi_level": {"−1.5 to 0 eV": 0.4, "−0.3 to 0 eV": 0.57, "0 to 0.3 eV": 0.39, "0 to 1.5 eV": 0.6}, "shares_at_the_fermi_level_percent": {"Y 4d": 75, "Te 5p": 6, "Ag 4d": 1, "Te 5s": 1, "the rest": 17}, "states_at_the_fermi_level_per_eV_per_atom_of_its_element": {"Ag 4d": 0.038, "Y 4d": 0.49, "Te 5s": 0.005, "Te 5p": 0.051}}, "ground_state": {"method": "r²SCAN+rVV10", "program": "our DFT code", "energy_above_hull_meV_per_atom": 21, "magnetic_order": "none"}, "notes_on_the_results": {"notes": ["Part of Y 4d lies far down, among the s bands, which pull its lower mark down to −7.9 eV, so that isn't given as a value.", "Within 1.5 eV of the Fermi level the density of states, per eV and atom and averaged over about 0.1 eV, is highest (1.00) at the upper end of that range. Unaveraged, it is under 0.002, as in a gap or a very light band, from about −2.63 to −0.98 eV."]}, "run_times": {"this_property": ["Our DFT code, r²SCAN+rVV10 single point with density of states (10 atoms, 7×7×7 k-mesh, 13×13×13 k-mesh for the density of states): 37 s on 16 vCPUs (AMD EPYC)."]}}